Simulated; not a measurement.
{"formula": "C7H13N3O3", "space_group": "P2_1", "property": "electric field gradients and quadrupole couplings", "method": {"name": "r²SCAN+rVV10", "program": "dft", "known_error": "In our tests on 74 crystals, 83 quadrupole couplings of various elements lay typically 10% from the measured ones, and within 25% four times in five, though small ones can be far off."}, "notes": ["The gradients are for atoms at rest. Vzz is the tensor's principal value of largest size. A coupling is the size of eQVzz/h, for the isotope's tabulated quadrupole moment Q (Stone, IAEA, INDC(NDS)-0833, 2021). A site's number counts its element's sites in the structure's order.", "Our tests had no ²H, and no ¹⁴N in a molecule. Where water or a CH₃, NH₃ or NH₄ group turns, a measured coupling is an average, and can be far smaller.", "The remaining notes are on the crystal's structure and ground state.", "In a crystal of molecules, the gap in r²SCAN+rVV10 was typically 35 to 45% narrower than by G₀W₀ in our tests."], "structure": {"cell": {"a": 7.97, "b": 5.016, "c": 10.943, "beta": 96.65}, "sites": [["C", "2a", 0.0437, 0, 0.1448], ["C", "2a", 0.1148, 0.5505, 0.7929], ["C", "2a", 0.2453, 0.1248, 0.5347], ["C", "2a", 0.2497, 0.3483, 0.629], ["C", "2a", 0.2723, 0.4034, 0.36], ["C", "2a", 0.2722, 0.5246, 0.8868], ["C", "2a", 0.3671, 0.4785, 0.2544], ["H", "2a", 0.0378, 0.8027, 0.1024], ["H", "2a", 0.0173, 0.2347, 0.6741], ["H", "2a", 0.0585, 0.1488, 0.0744], ["H", "2a", 0.1143, 0.0693, 0.5051], ["H", "2a", 0.1553, 0.0056, 0.2126], ["H", "2a", 0.1113, 0.7525, 0.7543], ["H", "2a", 0.2793, 0.4878, 0.1704], ["H", "2a", 0.3079, -0.0501, 0.5789], ["H", "2a", 0.2935, 0.9331, 0.9057], ["H", "2a", 0.4203, 0.6781, 0.2707], ["H", "2a", 0.4403, 0.1041, 0.4144], ["H", "2a", 0.4426, 0.7484, 0.9964], ["H", "2a", 0.4683, 0.3392, 0.2418], ["O", "2a", 0.1429, 0.5231, 0.3823], ["O", "2a", 0.331, 0.3022, 0.9171], ["O", "2a", 0.3693, 0.5063, 0.647], ["N", "2a", 0.1197, 0.357, 0.6955], ["N", "2a", 0.3319, 0.1992, 0.4312], ["N", "2a", 0.3335, 0.7505, 0.9373]], "relaxed_in": "r²SCAN+rVV10", "starting_structure": "a measured one from the Crystallography Open Database"}, "values": {"sites": {"C1": {"Vzz_1e21_V_per_m2": 1.01, "asymmetry": 0.14}, "C2": {"Vzz_1e21_V_per_m2": 2.36, "asymmetry": 0.35}, "C3": {"Vzz_1e21_V_per_m2": 2.68, "asymmetry": 0.52}, "C4": {"Vzz_1e21_V_per_m2": 3.75, "asymmetry": 0.38}, "C5": {"Vzz_1e21_V_per_m2": 3.8, "asymmetry": 0.43}, "C6": {"Vzz_1e21_V_per_m2": 3.94, "asymmetry": 0.33}, "C7": {"Vzz_1e21_V_per_m2": 0.97, "asymmetry": 0.56}, "H1": {"Vzz_1e21_V_per_m2": 2.82, "asymmetry": 0.02, "isotope": "2H", "quadrupole_coupling_size_MHz": 0.195, "highest_NQR_line_MHz": 0.147}, "H2": {"Vzz_1e21_V_per_m2": 2.77, "asymmetry": 0.24, "isotope": "2H", "quadrupole_coupling_size_MHz": 0.191, "highest_NQR_line_MHz": 0.155}, "H3": {"Vzz_1e21_V_per_m2": 2.84, "asymmetry": 0.02, "isotope": "2H", "quadrupole_coupling_size_MHz": 0.196, "highest_NQR_line_MHz": 0.148}, "H4": {"Vzz_1e21_V_per_m2": 2.63, "asymmetry": 0.08, "isotope": "2H", "quadrupole_coupling_size_MHz": 0.181, "highest_NQR_line_MHz": 0.14}, "H5": {"Vzz_1e21_V_per_m2": 2.78, "asymmetry": 0.02, "isotope": "2H", "quadrupole_coupling_size_MHz": 0.192, "highest_NQR_line_MHz": 0.145}, "H6": {"Vzz_1e21_V_per_m2": 2.6, "asymmetry": 0.06, "isotope": "2H", "quadrupole_coupling_size_MHz": 0.18, "highest_NQR_line_MHz": 0.137}, "H7": {"Vzz_1e21_V_per_m2": 2.84, "asymmetry": 0.03, "isotope": "2H", "quadrupole_coupling_size_MHz": 0.196, "highest_NQR_line_MHz": 0.149}, "H8": {"Vzz_1e21_V_per_m2": 2.62, "asymmetry": 0.07, "isotope": "2H", "quadrupole_coupling_size_MHz": 0.181, "highest_NQR_line_MHz": 0.139}, "H9": {"Vzz_1e21_V_per_m2": 3.21, "asymmetry": 0.16, "isotope": "2H", "quadrupole_coupling_size_MHz": 0.222, "highest_NQR_line_MHz": 0.176}, "H10": {"Vzz_1e21_V_per_m2": 2.72, "asymmetry": 0.02, "isotope": "2H", "quadrupole_coupling_size_MHz": 0.188, "highest_NQR_line_MHz": 0.142}, "H11": {"Vzz_1e21_V_per_m2": 2.94, "asymmetry": 0.21, "isotope": "2H", "quadrupole_coupling_size_MHz": 0.203, "highest_NQR_line_MHz": 0.163}, "H12": {"Vzz_1e21_V_per_m2": 3.12, "asymmetry": 0.17, "isotope": "2H", "quadrupole_coupling_size_MHz": 0.216, "highest_NQR_line_MHz": 0.171}, "H13": {"Vzz_1e21_V_per_m2": 2.74, "asymmetry": 0.04, "isotope": "2H", "quadrupole_coupling_size_MHz": 0.189, "highest_NQR_line_MHz": 0.144}, "O1": {"Vzz_1e21_V_per_m2": -14.0, "asymmetry": 0.43, "isotope": "17O", "quadrupole_coupling_size_MHz": 8.65, "highest_NQR_line_MHz": 2.51}, "O2": {"Vzz_1e21_V_per_m2": -13.1, "asymmetry": 0.53, "isotope": "17O", "quadrupole_coupling_size_MHz": 8.09, "highest_NQR_line_MHz": 2.31}, "O3": {"Vzz_1e21_V_per_m2": -13.4, "asymmetry": 0.45, "isotope": "17O", "quadrupole_coupling_size_MHz": 8.32, "highest_NQR_line_MHz": 2.41}, "N1": {"Vzz_1e21_V_per_m2": -6.95, "asymmetry": 0.51, "Vzz_axis": "at 88° to the line to its nearest atom, an H", "isotope": "14N", "quadrupole_coupling_size_MHz": 3.43, "highest_NQR_line_MHz": 3.01}, "N2": {"Vzz_1e21_V_per_m2": -7.04, "asymmetry": 0.46, "Vzz_axis": "at 89° to the line to its nearest atom, an H", "isotope": "14N", "quadrupole_coupling_size_MHz": 3.48, "highest_NQR_line_MHz": 3.01}, "N3": {"Vzz_1e21_V_per_m2": -5.92, "asymmetry": 0.32, "Vzz_axis": "at 86° to the line to its nearest atom, an H", "isotope": "14N", "quadrupole_coupling_size_MHz": 2.93, "highest_NQR_line_MHz": 2.42}}}, "ground_state": {"method": "r²SCAN+rVV10", "program": "dft", "energy_above_hull_meV_per_atom": 102, "magnetic_order": "none"}, "notes_on_the_results": {"notes": ["By Löwdin's projections, N1's p orbital along the axis of Vzz holds 1.60 electrons, and the two across it 1.24 each on average; N2's p orbital along the axis of Vzz holds 1.60 electrons, and the two across it 1.24 each on average; N3's p orbital along the axis of Vzz holds 1.62 electrons, and the two across it 1.30 each on average. These counts move charge from anions to cations, so they compare only between sites with like neighbours, and to about 0.03 electron. In our tests such counts followed large changes of a gradient, but not always those of about 10%.", "The remaining notes are on the crystal's structure and ground state.", "Its volume ends 6% smaller than in the measured structure from which it began. The calculation leaves out thermal and zero-point expansion."]}, "run_times": {"this_property": ["r²SCAN+rVV10 single point with electric field gradients (52 atoms, 96 k-points): 26 s on 16 vCPUs (Intel Xeon).", "r²SCAN+rVV10 single point (52 atoms, 96 k-points): 45 s on 16 vCPUs (Intel Xeon).", "Together these used 19 vCPU-minutes."]}}